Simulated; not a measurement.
{"formula": "La2Be2GeO7", "space_group": "P-42_1m", "property": "band gap under pressure", "method": {"name": "r²SCAN, from cells of slightly less and more volume with the shape and atoms relaxed, at 0 K", "program": "dft", "known_error": "In our tests of r²SCAN on nine mostly stiff crystals without moments, the gap's dE/d ln V was on average 1.0 eV from the measured one and its dE/dP 7 meV per GPa, though a soft crystal's error per GPa can be many times that."}, "notes": ["The remaining notes are on the crystal's structure and ground state.", "The gap in r²SCAN is typically 20 to 30% too narrow, by our tests."], "structure": {"cell": {"a": 7.682, "c": 4.959}, "sites": [["La", "4e", 0.1608, 0.6608, 0.498], ["Be", "4e", 0.3672, 0.8672, 0.0372], ["Ge", "2a", 0, 0, 0], ["O", "2c", 0, 0.5, 0.8357], ["O", "4e", 0.3577, 0.8577, 0.7191], ["O", "8f", 0.077, 0.1735, 0.803]], "relaxed_in": "r²SCAN", "starting_structure": "a measured one from the Crystallography Open Database"}, "values": {"gap_slope_with_pressure_meV_per_GPa": 17.7, "gap_slope_with_log_volume_eV": -2.69, "least_direct_gap_slope_with_log_volume_eV": -2.69, "hydrostatic_bulk_modulus_GPa": 151}, "ground_state": {"method": "r²SCAN", "program": "dft", "energy_above_hull_meV_per_atom": 0, "band_gap_eV": 4.91, "magnetic_order": "none"}, "notes_on_the_results": {"notes": ["With 2% less and more volume (steps of 0.02 in ln V), and the shape and atoms relaxed, the pressure changes by +3.15 and −2.91 GPa, which is a bulk modulus of 151 GPa. Each 1% of volume changes a by 0.30% and c by 0.39%.", "The r²SCAN gap changes by +53 meV when squeezed and by −55 meV when stretched, so dE/d ln V is −2.69 eV and dE/dP is 17.7 meV per GPa.", "The gap stays direct, so the least direct gap has nearly the same slope."]}, "run_times": {"this_property": ["r²SCAN relaxation in a fixed cell, 5 runs (24 atoms, 128 k-points): from 17 s (2 steps) to 28 s (4 steps) on 16 vCPUs (AMD EPYC), summing to 2.0 min.", "r²SCAN single point with band energies, 3 runs (24 atoms, 45 k-points, bands at 31 k-points): 11 to 13 s each on 16 vCPUs (AMD EPYC), summing to 36 s.", "Together these used 42 vCPU-minutes."]}}